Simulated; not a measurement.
{"series": "Sn through openings in monolayer 1H-MoSe₂", "what_changes": "the opening", "about": "These values are gathered from the members' own records, and the series may have further members that aren't given here. A pair of members is compared in the methods that have both. The methods disagree on it if two put it in opposite orders, each by more than any stated margin, and it's otherwise too close to tell if one is within that margin. Signs are counted likewise. A percentage is null where the mean size is within the margin. Agreement between methods doesn't show that they're right.", "quantities": [{"quantity": "the barrier for one neutral atom to pass through, from where it lands on the upper face (0 where it falls into the opening; a low one can hide a deep trap, as it leaves out the energy to get away), in eV", "methods_and_checks": ["Plane-wave PAW DFT in our DFT code, on a neutral, free-standing sheet. r²SCAN+rVV10 (in TaS₂ and NbS₂, rev-vdW-DF2) relaxed the minima and paths, which the learned potential PET-MAD-S 1.6 proposed, and the other functionals are single points at its structures. The barriers are unchecked, as we found no measured one for a metal's passage through a known opening. Against related measurements, mostly on supported sheets or bulk crystals, r²SCAN+rVV10 missed two of our marks. Taking a top under the free atom's energy plus 0.3 eV as passable, it gave 4 of 5 reported outcomes (3 of them inferred with DFT's help), but not the only one that was blocked, Au at bilayer silica. For K on graphene it gave a binding 46% (0.46 eV) stronger, and a height just over 7% lower, than those on graphite, against marks of 25% and 7%. It met our marks on 6 bond lengths in graphene's holes (1.2% off on average; 4 are EXAFS fits of N-doped carbon powders) and on adatoms' sites and magnetism (5 of 6 right, but not Co's site). The search can miss a lower path or minimum. A second one, with other random starts and twice the effort, moved 5 of 58 random cases' barriers by over 0.1 eV: one down by 0.4 eV (53%), and four up by 8 to 14%. Another learned potential led DFT to a barrier over 0.1 eV lower in 2 of 27 (by 4 to 5%), and to such a deeper minimum in 1 of 28 (by 7% of its binding). Cells about twice as large moved 10 barriers by 0.05 eV on average (1.5% of their mean, but 45% of the smallest), and their binding energies by up to 7%, though the cases that depend most on the k-mesh weren't among them. In 4 cases VASP, on the same structures, differed by up to 0.02 eV in the barrier (at most 8%) and up to 0.13 eV in the binding energy (29% of that one)."], "members": [{"member": "O in place of one Se of the upper face", "note": "In r²SCAN+rVV10 the cell's moment is 2 μB at the upper landing and 0 at the top, so the barrier assumes that the spin changes freely on the way.", "r²SCAN+rVV10": 4.37, "HSE06+rVV10": 3.8, "rev-vdW-DF2": 4.41, "RPBE": 4.55}, {"member": "no defect", "note": "In r²SCAN+rVV10 the cell's moment is 2 μB at the upper landing and 0 at the top, so the barrier assumes that the spin changes freely on the way.", "r²SCAN+rVV10": 4.24, "HSE06+rVV10": 3.7, "rev-vdW-DF2": 4.24, "RPBE": 4.61}, {"member": "one Mo vacancy", "note": "A trap lies on the path, out of which the atom has to climb about 2.1 eV in r²SCAN+rVV10, more than the barrier from above. In r²SCAN+rVV10 the opening holds the atom 4.2 eV more tightly than the perfect sheet does, so getting away costs more than passing.", "r²SCAN+rVV10": 0.52, "HSE06+rVV10": 0.27, "rev-vdW-DF2": 0.5, "RPBE": 0.63}, {"member": "one Se vacancy in the upper face", "note": "In r²SCAN+rVV10 the cell's moment is 2 μB at the upper landing and 0 at the top, so the barrier assumes that the spin changes freely on the way.", "r²SCAN+rVV10": 5.84, "HSE06+rVV10": 6.09, "rev-vdW-DF2": 5.67, "RPBE": 5.62}, {"member": "two Se vacancies, one in each face and as close as they can be", "r²SCAN+rVV10": 2.47, "HSE06+rVV10": 2.1, "rev-vdW-DF2": 2.55, "RPBE": 2.73}, {"member": "a vacancy of one Mo and three of its Se neighbours (cut from the upper face)", "note": "In r²SCAN+rVV10 the cell's moment is 2 μB at the upper landing and 0 at the top, so the barrier assumes that the spin changes freely on the way. In r²SCAN+rVV10 the opening holds the atom 2.2 eV more tightly than the perfect sheet does, so getting away costs more than passing. The top is a crossing of two electronic states, and not a smooth saddle. Other functionals would put that crossing elsewhere, so their single points there are probably too low.", "r²SCAN+rVV10": 0.35, "HSE06+rVV10": 0.25, "rev-vdW-DF2": 0.41, "RPBE": 0.34}, {"member": "two neighbouring empty Se columns", "note": "In r²SCAN+rVV10 the opening holds the atom 2.6 eV more tightly than the perfect sheet does, so getting away costs more than passing.", "r²SCAN+rVV10": 1.44, "HSE06+rVV10": 1.32, "rev-vdW-DF2": 1.35, "RPBE": 1.53}, {"member": "a vacancy of one Mo and all its six Se neighbours", "note": "From above the atom relaxes as far as it does from below, so no barrier was found on the way in. What holds it back is the depth of its minimum. In r²SCAN+rVV10 the opening holds the atom 5.8 eV more tightly than the perfect sheet does, so getting away costs more than passing. ", "r²SCAN+rVV10": 0.0}], "agreement": {"margin": 0.1, "all methods": {"on_each_member's_sign": {"agree": 7, "disagree": 0}, "on_each_pair's_order": {"agree": 19, "disagree": 0, "too_close_to_tell": 2}}, "HSE06+rVV10 against r²SCAN+rVV10": {"on_each_member's_sign": {"agree": 7, "disagree": 0}, "on_each_pair's_order": {"agree": 19, "disagree": 0, "too_close_to_tell": 2}, "mean_difference": -0.243, "mean_absolute_difference_as_percent_of_the_mean_size": 11.4, "mean_absolute_difference_in_changes_between_members_as_percent_of_their_mean_size": 13.3}, "rev-vdW-DF2 against r²SCAN+rVV10": {"on_each_member's_sign": {"agree": 7, "disagree": 0}, "on_each_pair's_order": {"agree": 20, "disagree": 0, "too_close_to_tell": 1}, "mean_difference": -0.0143, "mean_absolute_difference_as_percent_of_the_mean_size": 2.4, "mean_absolute_difference_in_changes_between_members_as_percent_of_their_mean_size": 4.1}, "RPBE against r²SCAN+rVV10": {"on_each_member's_sign": {"agree": 7, "disagree": 0}, "on_each_pair's_order": {"agree": 20, "disagree": 0, "too_close_to_tell": 1}, "mean_difference": 0.111, "mean_absolute_difference_as_percent_of_the_mean_size": 6.4, "mean_absolute_difference_in_changes_between_members_as_percent_of_their_mean_size": 8.9}}}, {"quantity": "the atom's binding energy in the deepest minimum that was found at the opening with the sheet's atoms in their places, from the free atom (positive where it binds), in eV", "methods_and_checks": ["Plane-wave PAW DFT in our DFT code, on a neutral, free-standing sheet. r²SCAN+rVV10 (in TaS₂ and NbS₂, rev-vdW-DF2) relaxed the minima and paths, which the learned potential PET-MAD-S 1.6 proposed, and the other functionals are single points at its structures. The barriers are unchecked, as we found no measured one for a metal's passage through a known opening. Against related measurements, mostly on supported sheets or bulk crystals, r²SCAN+rVV10 missed two of our marks. Taking a top under the free atom's energy plus 0.3 eV as passable, it gave 4 of 5 reported outcomes (3 of them inferred with DFT's help), but not the only one that was blocked, Au at bilayer silica. For K on graphene it gave a binding 46% (0.46 eV) stronger, and a height just over 7% lower, than those on graphite, against marks of 25% and 7%. It met our marks on 6 bond lengths in graphene's holes (1.2% off on average; 4 are EXAFS fits of N-doped carbon powders) and on adatoms' sites and magnetism (5 of 6 right, but not Co's site). The search can miss a lower path or minimum. A second one, with other random starts and twice the effort, moved 5 of 58 random cases' barriers by over 0.1 eV: one down by 0.4 eV (53%), and four up by 8 to 14%. Another learned potential led DFT to a barrier over 0.1 eV lower in 2 of 27 (by 4 to 5%), and to such a deeper minimum in 1 of 28 (by 7% of its binding). Cells about twice as large moved 10 barriers by 0.05 eV on average (1.5% of their mean, but 45% of the smallest), and their binding energies by up to 7%, though the cases that depend most on the k-mesh weren't among them. In 4 cases VASP, on the same structures, differed by up to 0.02 eV in the barrier (at most 8%) and up to 0.13 eV in the binding energy (29% of that one)."], "members": [{"member": "O in place of one Se of the upper face", "r²SCAN+rVV10": 1.45, "HSE06+rVV10": 1.45, "rev-vdW-DF2": 1.46, "RPBE": 0.67}, {"member": "no defect", "r²SCAN+rVV10": 1.12, "HSE06+rVV10": 1.11, "rev-vdW-DF2": 1.11, "RPBE": 0.58}, {"member": "one Mo vacancy", "r²SCAN+rVV10": 5.27, "HSE06+rVV10": 5.99, "rev-vdW-DF2": 4.8, "RPBE": 3.94}, {"member": "one Se vacancy in the upper face", "r²SCAN+rVV10": 3.55, "HSE06+rVV10": 3.95, "rev-vdW-DF2": 3.4, "RPBE": 2.58}, {"member": "two Se vacancies, one in each face and as close as they can be", "r²SCAN+rVV10": 3.11, "HSE06+rVV10": 3.46, "rev-vdW-DF2": 3.09, "RPBE": 2.26}, {"member": "a vacancy of one Mo and three of its Se neighbours (cut from the upper face)", "note": "The top is a crossing of two electronic states, and not a smooth saddle. Other functionals would put that crossing elsewhere, so their single points there are probably too low.", "r²SCAN+rVV10": 3.28, "HSE06+rVV10": 3.61, "rev-vdW-DF2": 3.27, "RPBE": 2.4}, {"member": "two neighbouring empty Se columns", "r²SCAN+rVV10": 3.77, "HSE06+rVV10": 3.98, "rev-vdW-DF2": 3.81, "RPBE": 2.94}, {"member": "a vacancy of one Mo and all its six Se neighbours", "r²SCAN+rVV10": 6.87, "HSE06+rVV10": 6.87, "rev-vdW-DF2": 6.76, "RPBE": 6.08}], "agreement": {"margin": 0.1, "all methods": {"on_each_member's_sign": {"agree": 8, "disagree": 0}, "on_each_pair's_order": {"agree": 26, "disagree": 0, "too_close_to_tell": 2}}, "HSE06+rVV10 against r²SCAN+rVV10": {"on_each_member's_sign": {"agree": 8, "disagree": 0}, "on_each_pair's_order": {"agree": 27, "disagree": 0, "too_close_to_tell": 1}, "mean_difference": 0.25, "mean_absolute_difference_as_percent_of_the_mean_size": 7.1, "mean_absolute_difference_in_changes_between_members_as_percent_of_their_mean_size": 13.4}, "rev-vdW-DF2 against r²SCAN+rVV10": {"on_each_member's_sign": {"agree": 8, "disagree": 0}, "on_each_pair's_order": {"agree": 28, "disagree": 0}, "mean_difference": -0.09, "mean_absolute_difference_as_percent_of_the_mean_size": 2.9, "mean_absolute_difference_in_changes_between_members_as_percent_of_their_mean_size": 7.6}, "RPBE against r²SCAN+rVV10": {"on_each_member's_sign": {"agree": 8, "disagree": 0}, "on_each_pair's_order": {"agree": 27, "disagree": 0, "too_close_to_tell": 1}, "mean_difference": -0.871, "mean_absolute_difference_as_percent_of_the_mean_size": 24.5, "mean_absolute_difference_in_changes_between_members_as_percent_of_their_mean_size": 11.0}}}]}